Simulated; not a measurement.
{"formula": "NaBa3Ir2O9", "space_group": "P6_3/mmc", "property": "magnetic ground state among collinear orders", "method": {"name": "r²SCAN", "program": "dft", "known_error": "On insulators without a U in our tests, it told rightly whether a magnet has a net moment or is an antiferromagnet in 124 of 135, missed measured ordered moments by 0.4 μB on average, and gave an order to 9 of 22 that really have none. Its competing phases and elements may have used any of our builds. Put on one zero, their energies agreed within 0.13 meV per atom in nine of ten, but about one magnetic run in fifty ended in another state."}, "notes": ["The moments are spins alone, and a site's is that within a sphere whose radius is about 0.4 of its atom's shortest bond. That holds only a third to three quarters of a 4d or 5d ion's spin.", "A label such as O1 counts that element's sites, in the structure's order.", "The values with spin–orbit coupling rest on a further run, with no atom moved and the spins started along c. All the others leave it out.", "The ground state's two gaps alone don't show whether spin–orbit coupling has inverted the bands.", "With spin–orbit coupling a gap in r²SCAN is usually too narrow, unless the bands are inverted, so it needn't be nearer the real one than the gap without.", "The magnetic orders were compared without spin–orbit coupling, which is strong on Ir, and can change which is lowest."], "caution": "Some of these results are doubtful; see the notes after them.", "values": {"magnetic_order": "antiferromagnetic", "kind_of_order_is_decided_in_this_method": true, "net_moment_μB_per_formula_unit": 0.0, "site_moments_μB": {"Ir": [0.94, -0.94], "O1": [0.08, -0.08], "O2": [0.24, -0.24]}, "with_spin_orbit": {"sizes_of_spin_moments_μB": {"Ir": 0.89, "O": {"from": 0.08, "to": 0.23}}}, "without_it_on_the_same_k_points": {"sizes_of_spin_moments_μB": {"Ir": 0.94, "O": {"from": 0.08, "to": 0.24}}}, "list_of_orders_from_another_structure_or_filling": [{"order": "spins opposed in all of the Ir–Ir pairs at 2.51 Å and none at 5.78 Å (0.7 μB on Ir)", "energy_meV_per_magnetic_atom": -31}, {"order": "the ground state's order (spins opposed in none of the Ir–Ir pairs at 2.51 Å and all at 5.78 Å)", "energy_meV_per_magnetic_atom": -29}, {"order": "spins opposed in all of the Ir–Ir pairs at 2.51 Å and all at 5.78 Å (0.7 μB on Ir)", "energy_meV_per_magnetic_atom": -24}, {"order": "spins opposed in all of the Ir–Ir pairs at 2.51 Å and 2/3 at 5.78 Å (0.7 μB on Ir)", "energy_meV_per_magnetic_atom": -23}, {"order": "parallel spins (0.5 μB on Ir)", "energy_meV_per_magnetic_atom": 0}]}, "structure": {"cell": {"a": 5.9, "c": 14.39}, "sites": [["Na", "2a", 0, 0, 0], ["Ba", "2b", 0, 0, 0.25], ["Ba", "4f", "1/3", "2/3", 0.0888], ["Ir", "4f", "1/3", "2/3", 0.6594], ["O", "6h", 0.5111, 0.0222, 0.25], ["O", "12k", 0.1784, 0.3568, 0.5894]], "relaxed_in": "r²SCAN", "starting_structure": "a calculated one from the Materials Project"}, "ground_state": {"method": "r²SCAN", "program": "dft", "energy_above_hull_meV_per_atom": 0}, "notes_on_the_results": {"notes": ["By their coarse meshes of k-points, the list's energies can be several meV off.", "The runs in the list of orders had another structure, spin state or filling of the orbitals than the ground state, so their energies don't measure the coupling of its spins.", "The crystal's relaxation began in space group C2/c with 30 atoms in the primitive cell, and ended within 0.03 Å of the higher symmetry of space group P6_3/mmc.", "Spins are parallel out to 2.61 Å, and opposed in all of the Ir–Ir pairs at 5.71 Å and in none at 5.90 Å. The spins form alternating (010) layers, 1.7 to 3.4 Å apart.", "This is the lowest state found from 12 collinear starts. The list's distances and energies, per Ir, are from rougher runs with fewer k-points, on the structure to which parallel spins first relaxed. With the two compared states relaxed and with the full k-points, this state lies 17.3 meV per Ir below parallel spins. The order that is lowest in the list has no final run to set against this one, so the pattern of the opposed spins is in doubt. The list leaves out further states, from −20 up. In the list, the states at −31, −24, −23 and 0 are metals.", "This order ends lower than in the list, after a relaxation that shifts atoms by up to 0.06 Å.", "Parallel spins gain 71 meV per Ir when they are relaxed from this order's own structure. The comparison of the orders is with that state, on a finer k-mesh than the other final runs', on whose own mesh it lies 17.4 meV per Ir above this one.", "Without a U, the gap in r²SCAN of a compound with moments on an open d shell can be several times too narrow."]}}